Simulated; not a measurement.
{"series": "The ions of Zr(O)X, in the gas", "what_changes": "the ligand X", "about": "These values are gathered from the members' own records, and the series may have further members that aren't given here. A pair of members is compared in the methods that have both. The methods disagree on it if two put it in opposite orders, each by more than any stated margin, and it's otherwise too close to tell if one is within that margin. Signs are counted likewise. A percentage is null where the mean size is within the margin. Agreement between methods doesn't show that they're right.", "quantities": [{"quantity": "the vertical ionisation energy, in eV", "methods_and_checks": ["Single points in PySCF, in a triple-zeta basis with diffuse functions (quadruple zeta for CCSD(T)), on ωB97X-D3(BJ) structures, with a shared spin–orbit shift and, unless the value is vertical, zero-point energy. A member may never have been made. The check that follows covers only the members that are marked as within it. On 24 measured vertical ionisation energies of transition metals' compounds (d⁰ and d¹⁰ halides and oxides, metallocenes and two carbonyls), ωB97M-V is off by a mean of 0.22 eV (2.3%), which passes the limit of 5% that was set beforehand, as do its trends."], "members": [{"member": "Zr(O)H (X = H)", "ωB97M-V": 7.0, "PBE0-D3(BJ)": 7.12, "r²SCAN-D4": 7.13, "B2GP-PLYP-D3(BJ)": 6.98, "CCSD(T)": 6.97}, {"member": "ZrOF (X = F)", "ωB97M-V": 7.2, "PBE0-D3(BJ)": 7.31, "r²SCAN-D4": 7.26, "B2GP-PLYP-D3(BJ)": 7.19, "CCSD(T)": 7.2}, {"member": "ZrOCl (X = Cl)", "ωB97M-V": 7.22, "PBE0-D3(BJ)": 7.3, "r²SCAN-D4": 7.27, "B2GP-PLYP-D3(BJ)": 7.18, "CCSD(T)": 7.2}, {"member": "ZrOBr (X = Br)", "ωB97M-V": 7.19, "PBE0-D3(BJ)": 7.24, "r²SCAN-D4": 7.22, "B2GP-PLYP-D3(BJ)": 7.12, "CCSD(T)": 7.15}, {"member": "ZrOI (X = I)", "ωB97M-V": 7.11, "PBE0-D3(BJ)": 7.12, "r²SCAN-D4": 7.1, "B2GP-PLYP-D3(BJ)": 6.98, "CCSD(T)": 7.01}, {"member": "ZrO(OH) (X = OH, hydroxo)", "ωB97M-V": 6.7, "PBE0-D3(BJ)": 6.8, "r²SCAN-D4": 6.75, "B2GP-PLYP-D3(BJ)": 6.69, "CCSD(T)": 6.72}], "agreement": {"margin": 0.05, "all methods": {"on_each_member's_sign": {"agree": 6, "disagree": 0}, "on_each_pair's_order": {"agree": 11, "disagree": 0, "too_close_to_tell": 4}}, "PBE0-D3(BJ) against ωB97M-V": {"on_each_member's_sign": {"agree": 6, "disagree": 0}, "on_each_pair's_order": {"agree": 11, "disagree": 0, "too_close_to_tell": 4}, "mean_difference": 0.0783, "mean_absolute_difference_as_percent_of_the_mean_size": 1.1, "mean_absolute_difference_in_changes_between_members_as_percent_of_their_mean_size": 22.9}, "r²SCAN-D4 against ωB97M-V": {"on_each_member's_sign": {"agree": 6, "disagree": 0}, "on_each_pair's_order": {"agree": 11, "disagree": 0, "too_close_to_tell": 4}, "mean_difference": 0.0517, "mean_absolute_difference_as_percent_of_the_mean_size": 0.8, "mean_absolute_difference_in_changes_between_members_as_percent_of_their_mean_size": 24.1}, "B2GP-PLYP-D3(BJ) against ωB97M-V": {"on_each_member's_sign": {"agree": 6, "disagree": 0}, "on_each_pair's_order": {"agree": 11, "disagree": 0, "too_close_to_tell": 4}, "mean_difference": -0.0467, "mean_absolute_difference_as_percent_of_the_mean_size": 0.7, "mean_absolute_difference_in_changes_between_members_as_percent_of_their_mean_size": 24.4}, "CCSD(T) against ωB97M-V": {"on_each_member's_sign": {"agree": 6, "disagree": 0}, "on_each_pair's_order": {"agree": 11, "disagree": 0, "too_close_to_tell": 4}, "mean_difference": -0.0283, "mean_absolute_difference_as_percent_of_the_mean_size": 0.5, "mean_absolute_difference_in_changes_between_members_as_percent_of_their_mean_size": 22.3}}}, {"quantity": "the adiabatic ionisation energy, in eV", "methods_and_checks": ["Single points in PySCF, in a triple-zeta basis with diffuse functions (quadruple zeta for CCSD(T)), on ωB97X-D3(BJ) structures, with a shared spin–orbit shift and, unless the value is vertical, zero-point energy. A member may never have been made. Each ion has the lowest form that any start reached. Other isomers weren't searched for, and may lie lower. The check that follows covers only the members that are marked as within it. On 23 measured adiabatic ionisation energies of transition metals' compounds (small oxides, carbonyls, Cp compounds and three monofluorides), ωB97M-V is off by a mean of 0.22 eV (2.9%), which passes the limit of 5% that was set beforehand, as do its trends."], "members": [{"member": "Zr(O)H (X = H)", "ωB97M-V": 6.93, "PBE0-D3(BJ)": 7.05, "r²SCAN-D4": 7.08, "B2GP-PLYP-D3(BJ)": 6.97, "CCSD(T)": 6.96}, {"member": "ZrOF (X = F)", "ωB97M-V": 7.1, "PBE0-D3(BJ)": 7.21, "r²SCAN-D4": 7.19, "B2GP-PLYP-D3(BJ)": 7.17, "CCSD(T)": 7.16}, {"member": "ZrOCl (X = Cl)", "ωB97M-V": 7.13, "PBE0-D3(BJ)": 7.2, "r²SCAN-D4": 7.21, "B2GP-PLYP-D3(BJ)": 7.16, "CCSD(T)": 7.16}, {"member": "ZrOBr (X = Br)", "ωB97M-V": 7.1, "PBE0-D3(BJ)": 7.15, "r²SCAN-D4": 7.16, "B2GP-PLYP-D3(BJ)": 7.1, "CCSD(T)": 7.12}, {"member": "ZrOI (X = I)", "ωB97M-V": 7.06, "PBE0-D3(BJ)": 7.07, "r²SCAN-D4": 7.08, "B2GP-PLYP-D3(BJ)": 6.99, "CCSD(T)": 7.03}, {"member": "ZrO(OH) (X = OH, hydroxo)", "ωB97M-V": 6.61, "PBE0-D3(BJ)": 6.71, "r²SCAN-D4": 6.7, "B2GP-PLYP-D3(BJ)": 6.67, "CCSD(T)": 6.69}], "agreement": {"margin": 0.05, "all methods": {"on_each_member's_sign": {"agree": 6, "disagree": 0}, "on_each_pair's_order": {"agree": 9, "disagree": 0, "too_close_to_tell": 6}}, "PBE0-D3(BJ) against ωB97M-V": {"on_each_member's_sign": {"agree": 6, "disagree": 0}, "on_each_pair's_order": {"agree": 9, "disagree": 0, "too_close_to_tell": 6}, "mean_difference": 0.0767, "mean_absolute_difference_as_percent_of_the_mean_size": 1.1, "mean_absolute_difference_in_changes_between_members_as_percent_of_their_mean_size": 24.1}, "r²SCAN-D4 against ωB97M-V": {"on_each_member's_sign": {"agree": 6, "disagree": 0}, "on_each_pair's_order": {"agree": 9, "disagree": 0, "too_close_to_tell": 6}, "mean_difference": 0.0817, "mean_absolute_difference_as_percent_of_the_mean_size": 1.2, "mean_absolute_difference_in_changes_between_members_as_percent_of_their_mean_size": 23.8}, "B2GP-PLYP-D3(BJ) against ωB97M-V": {"on_each_member's_sign": {"agree": 6, "disagree": 0}, "on_each_pair's_order": {"agree": 9, "disagree": 0, "too_close_to_tell": 6}, "mean_difference": 0.0217, "mean_absolute_difference_as_percent_of_the_mean_size": 0.6, "mean_absolute_difference_in_changes_between_members_as_percent_of_their_mean_size": 28.3}, "CCSD(T) against ωB97M-V": {"on_each_member's_sign": {"agree": 6, "disagree": 0}, "on_each_pair's_order": {"agree": 10, "disagree": 0, "too_close_to_tell": 5}, "mean_difference": 0.0317, "mean_absolute_difference_as_percent_of_the_mean_size": 0.6, "mean_absolute_difference_in_changes_between_members_as_percent_of_their_mean_size": 21.3}}}, {"quantity": "the adiabatic electron affinity, in eV", "methods_and_checks": ["Single points in PySCF, in a triple-zeta basis with diffuse functions (quadruple zeta for CCSD(T)), on ωB97X-D3(BJ) structures, with a shared spin–orbit shift and, unless the value is vertical, zero-point energy. A member may never have been made. Each ion has the lowest form that any start reached. Other isomers weren't searched for, and may lie lower. The check that follows covers only the members that are marked as within it. On 36 measured adiabatic electron affinities of transition metals' compounds (mostly oxides and carbonyls, with only two halides), ωB97M-V is off by a mean of 0.20 eV (9.8%), which passes the limit of 12% that was set beforehand, as do its trends."], "members": [{"member": "Zr(O)H (X = H)", "note": "It's within the check. In the reference determinant of CCSD(T), Zr(O)H⁻ is a mixture of spins (⟨S²⟩ is 0.48, against 0.00 for a pure singlet), which makes CCSD(T) less sure.", "ωB97M-V": 1.18, "PBE0-D3(BJ)": 1.13, "r²SCAN-D4": 1.14, "B2GP-PLYP-D3(BJ)": 1.15, "CCSD(T)": 1.38}, {"member": "ZrOF (X = F)", "ωB97M-V": 1.48, "PBE0-D3(BJ)": 1.33, "r²SCAN-D4": 1.34, "B2GP-PLYP-D3(BJ)": 1.45, "CCSD(T)": 1.7}, {"member": "ZrOCl (X = Cl)", "note": "In ωB97M-V, ZrOCl⁻ is a mixture of spins (⟨S²⟩ is 0.15, against 0.00 for a pure singlet), and no energy is corrected for that.", "ωB97M-V": 1.56, "PBE0-D3(BJ)": 1.48, "r²SCAN-D4": 1.46, "B2GP-PLYP-D3(BJ)": 1.46, "CCSD(T)": 1.73}, {"member": "ZrOBr (X = Br)", "note": "In ωB97M-V, ZrOBr⁻ is a mixture of spins (⟨S²⟩ is 0.29, against 0.00 for a pure singlet), and no energy is corrected for that.", "ωB97M-V": 1.58, "PBE0-D3(BJ)": 1.51, "r²SCAN-D4": 1.5, "B2GP-PLYP-D3(BJ)": 1.5, "CCSD(T)": 1.75}, {"member": "ZrOI (X = I)", "note": "In ωB97M-V, ZrOI⁻ is a mixture of spins (⟨S²⟩ is 0.42, against 0.00 for a pure singlet), and no energy is corrected for that.", "ωB97M-V": 1.62, "PBE0-D3(BJ)": 1.56, "r²SCAN-D4": 1.54, "B2GP-PLYP-D3(BJ)": 1.54, "CCSD(T)": 1.77}, {"member": "ZrO(OH) (X = OH, hydroxo)", "ωB97M-V": 1.22, "PBE0-D3(BJ)": 1.08, "r²SCAN-D4": 0.96, "B2GP-PLYP-D3(BJ)": 1.19, "CCSD(T)": 1.45}], "agreement": {"margin": 0.05, "all methods": {"on_each_member's_sign": {"agree": 6, "disagree": 0}, "on_each_pair's_order": {"agree": 9, "disagree": 1, "too_close_to_tell": 5}}, "PBE0-D3(BJ) against ωB97M-V": {"on_each_member's_sign": {"agree": 6, "disagree": 0}, "on_each_pair's_order": {"agree": 12, "disagree": 0, "too_close_to_tell": 3}, "mean_difference": -0.0917, "mean_absolute_difference_as_percent_of_the_mean_size": 6.4, "mean_absolute_difference_in_changes_between_members_as_percent_of_their_mean_size": 22.3}, "r²SCAN-D4 against ωB97M-V": {"on_each_member's_sign": {"agree": 6, "disagree": 0}, "on_each_pair's_order": {"agree": 12, "disagree": 0, "too_close_to_tell": 3}, "mean_difference": -0.117, "mean_absolute_difference_as_percent_of_the_mean_size": 8.1, "mean_absolute_difference_in_changes_between_members_as_percent_of_their_mean_size": 38.7}, "B2GP-PLYP-D3(BJ) against ωB97M-V": {"on_each_member's_sign": {"agree": 6, "disagree": 0}, "on_each_pair's_order": {"agree": 10, "disagree": 0, "too_close_to_tell": 5}, "mean_difference": -0.0583, "mean_absolute_difference_as_percent_of_the_mean_size": 4.1, "mean_absolute_difference_in_changes_between_members_as_percent_of_their_mean_size": 16.4}, "CCSD(T) against ωB97M-V": {"on_each_member's_sign": {"agree": 6, "disagree": 0}, "on_each_pair's_order": {"agree": 9, "disagree": 0, "too_close_to_tell": 6}, "mean_difference": 0.19, "mean_absolute_difference_as_percent_of_the_mean_size": 13.2, "mean_absolute_difference_in_changes_between_members_as_percent_of_their_mean_size": 17.3}}}, {"quantity": "the peak of the total cross section for ionisation by electrons, in Å²", "methods_and_checks": ["The binary-encounter-Bethe (BEB) model, on PySCF's Hartree–Fock orbitals with its threshold moved to DFT's ionisation energy, or on G₀W₀'s levels from ωB97X-D3(BJ). Both have core potentials beyond Ne. On 1 measured peak cross section of a transition metal's compound, BEB on Hartree–Fock's levels is off by 0.30 Å² (2.0%), but that is too few to judge."], "members": [{"member": "Zr(O)H (X = H)", "BEB on Hartree–Fock's levels": 6.98, "BEB on G₀W₀'s levels": 7.87}, {"member": "ZrOF (X = F)", "BEB on Hartree–Fock's levels": 6.75, "BEB on G₀W₀'s levels": 7.91}, {"member": "ZrOCl (X = Cl)", "BEB on Hartree–Fock's levels": 9.16, "BEB on G₀W₀'s levels": 10.5}, {"member": "ZrOBr (X = Br)", "BEB on Hartree–Fock's levels": 10.2, "BEB on G₀W₀'s levels": 11.5}, {"member": "ZrOI (X = I)", "BEB on Hartree–Fock's levels": 11.8, "BEB on G₀W₀'s levels": 12.9}, {"member": "ZrO(OH) (X = OH, hydroxo)", "BEB on Hartree–Fock's levels": 7.87, "BEB on G₀W₀'s levels": 9.16}], "agreement": {"BEB on G₀W₀'s levels against BEB on Hartree–Fock's levels": {"on_each_member's_sign": {"agree": 6, "disagree": 0}, "on_each_pair's_order": {"agree": 14, "disagree": 1}, "mean_difference": 1.18, "mean_absolute_difference_as_percent_of_the_mean_size": 13.4, "mean_absolute_difference_in_changes_between_members_as_percent_of_their_mean_size": 8.2}}}, {"quantity": "the mean static electronic polarisability, in Å³", "methods_and_checks": ["ωB97M-V without its VV10 term, in PySCF, with all electrons in x2c-TZVPPall and diffuse functions. The polarisability is the electronic part alone, from the dipole in small static fields. The check that follows covers only the members that are marked as within it. On 16 measured polarisabilities (of hydrides, halides, three metallocenes and OsO4), ωB97M-V is off by a mean of 0.31 Å³ (3.6%), which passes the limit of 6% that was set beforehand, as do its trends."], "members": [{"member": "Zr(O)H (X = H)", "ωB97M-V": 14.7}, {"member": "ZrOF (X = F)", "ωB97M-V": 14.0}, {"member": "ZrOCl (X = Cl)", "note": "It has no value, since the dipole didn't change linearly with the field."}, {"member": "ZrOBr (X = Br)", "note": "It has no value, since the dipole didn't change linearly with the field."}, {"member": "ZrOI (X = I)", "note": "It has no value, since the dipole didn't change linearly with the field."}, {"member": "ZrO(OH) (X = OH, hydroxo)", "ωB97M-V": 15.0}]}]}